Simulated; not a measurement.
{"formula": "ScCoSn", "space_group": "P4/nmm", "property": "magnetic ordering temperature, exchange couplings and magnons", "method": {"name": "r²SCAN linear response, with a classical Monte Carlo", "program": "The DFT code and UppASD 6.0.2"}, "notes": ["The spins are turned slightly, with all the electrons free to relax, and the energy is mapped on E = −Σ J e·e over pairs of unit vectors, so a positive J favours parallel spins.", "The model leaves out anisotropy, which can hold a collinear order against a small gain.", "The Curie–Weiss temperature is much rougher than an ordering temperature, and can have the wrong sign where couplings compete.", "A coupling's neighbours are the number of such pairs that an atom of its first site has, on average.", "The values leave out spin–orbit coupling.", "The remaining notes are on the crystal's structure and ground state.", "r²SCAN puts the magnetic metals Cr, Fe and Co too low in energy beside many of their compounds, so one that has been made can seem unstable, most of all where that element is among its competing phases.", "r²SCAN can give a metal moments that are too large, or that the real one lacks, and can choose the wrong order."], "caution": "Some of these results are doubtful; see the notes after them.", "structure": {"origin_choice": 2, "cell": {"a": 4.263, "c": 6.36}, "sites": [["Sc", "2c", 0.25, 0.25, 0.2721], ["Co", "2a", 0.75, 0.25, 0], ["Sn", "2c", 0.25, 0.25, 0.7575]], "relaxed_in": "r²SCAN", "starting_structure": "a calculated one from the Alexandria database"}, "values": {"neel_temperature_K": null, "mean_field_temperature_K": null, "curie_weiss_temperature_K": -66, "model_keeps_the_order": false, "magnon_bandwidth_meV": null, "mean_spins_with_what_they_induce_μB": {"Co": 1.24}, "chief_couplings": [{"pair": "Co–Co", "distance_Å": 3.01, "neighbours": 2, "spins": "parallel", "J_meV": 10.2}, {"pair": "Co–Co", "distance_Å": 3.01, "neighbours": 2, "spins": "opposed", "J_meV": 1.3}, {"pair": "Co–Co", "distance_Å": 4.26, "neighbours": 4, "spins": "opposed", "J_meV": -9.9}, {"pair": "Co–Co", "distance_Å": 6.03, "neighbours": 2, "spins": "parallel", "J_meV": 13.3}, {"pair": "Co–Co", "distance_Å": 6.03, "neighbours": 2, "spins": "parallel", "J_meV": 2.9}, {"pair": "Co–Co", "distance_Å": 6.74, "neighbours": 4, "spins": "parallel", "J_meV": -3.8}, {"pair": "Co–Co", "distance_Å": 6.74, "neighbours": 4, "spins": "opposed", "J_meV": 0.1}, {"pair": "Co–Co", "distance_Å": 7.04, "neighbours": 4, "spins": "opposed", "J_meV": -0.8}, {"pair": "Co–Co", "distance_Å": 7.04, "neighbours": 4, "spins": "parallel", "J_meV": -0.3}, {"pair": "Co–Co", "distance_Å": 9.04, "neighbours": 2, "spins": "parallel", "J_meV": -7.0}, {"pair": "Co–Co", "distance_Å": 9.04, "neighbours": 2, "spins": "opposed", "J_meV": 1.5}, {"pair": "Co–Co", "distance_Å": 9.53, "neighbours": 4, "spins": "opposed", "J_meV": -3.0}, {"pair": "Co–Co", "distance_Å": 9.53, "neighbours": 4, "spins": "opposed", "J_meV": 0.3}, {"pair": "Co–Co", "distance_Å": 12.06, "neighbours": 2, "spins": "parallel", "J_meV": 3.2}, {"pair": "Co–Co", "distance_Å": 12.06, "neighbours": 2, "spins": "parallel", "J_meV": -1.0}]}, "ground_state": {"method": "r²SCAN", "program": "dft", "energy_above_hull_meV_per_atom": 15, "magnetic_order": "antiferromagnetic"}, "notes_on_the_results": {"notes": ["With all its spins parallel, the crystal lies 24 meV per spin above this order in r²SCAN, which is far less than in the model. So its spins don't follow the model, and none of these values can be relied on.", "In this calculation it is a metal.", "All of one atom's couplings add up to: Co +70.1 meV. In such a sum each counts as positive where it favours this order. The model fades them out between 12 and 24 Å, and each sum is of the faded ones, though the chief couplings are given whole. Pairs that the crystal's symmetry relates have different couplings in this order, which no Heisenberg model on a rigid lattice would give. One cause may be that the order strains the cell, so that the pairs' lengths differ from those listed by up to 0.08 Å. The couplings are therefore averaged, and then add up to: Co +100 meV. In the model, parallel spins lie 59 meV per spin above this order, with the structure held.", "In the model this order is stable against every small turn, so no spiral, canting or other order lies lower. That is for the averaged couplings. With those that were calculated, a small turn lowers this order's energy markedly, so a canted state or another order may lie lower.", "In a classical Monte Carlo (UppASD) it orders at 302 K, against 387 K in mean field. Couplings that oppose this order cancel 30% of those that favour it. The Monte Carlo's figure is sensitive to errors in that share.", "Magnons, by UppASD's linear spin-wave theory without anisotropy: their band is 219 meV wide, and the lowest branch's long waves travel at up to 60 km/s. Another branch, with little or no gap, reaches 100 km/s, by the same theory in our own scripts. The second is taken as the magnons' speed. But the long waves depend too much on distant couplings for that to be given as a value. The higher magnons would be broadened by the electrons' spin flips.", "Since the couplings that were calculated leave this order far from stable, neither its ordering temperatures nor its magnons count as values.", "The response is on a k-mesh of 384 points, with a smearing of 0.1 eV.", "A metal's distant couplings converge slowly. In our test on 142 metals of up to 16 atoms, by the force theorem, a k-mesh 1.5 times as fine, with the couplings faded out by 36 Å, changed the mean-field temperature by a median 1%. It changed those stiffnesses and magnon speeds that we would give as values by a median 3%, and one in ten by over 14%, and it reversed the order's stability against small turns in 9 of the metals.", "The remaining notes are on the crystal's structure and ground state.", "In its magnetic order, a distortion strains the crystal by up to 0.9%, which is averaged out in the structure that is given."]}, "run_times": {"this_property": ["r²SCAN single point (12 atoms, 75 k-points, spin-polarised, light settings): 17 s on 4 vCPUs (Intel Xeon).", "r²SCAN single point with exchange couplings (12 atoms, 384 k-points, spin-polarised): 10 min on 16 vCPUs (Intel Xeon).", "UppASD, classical Heisenberg Monte Carlo temperature scan with the model's ground state and spin waves (4 spins and 1,984 couplings per cell, supercells of some thousands of spins): 11 min on 2 vCPUs (Intel Xeon).", "Together these used 3.1 vCPU-hours."]}}